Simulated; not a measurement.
{"material": "amorphous As₂₄Sb₂₁Ge₉Se₄₆", "family": "infrared chalcogenide glasses", "design": {"base": "Se", "second": "As", "second_percent": 24, "third": "Ge", "third_percent": 9, "fourth": "Sb", "fourth_percent": 21}, "nominal_atomic_percent": {"As": 24.0, "Ge": 9.0, "Sb": 21.0, "Se": 46.0}, "method": "A learned potential (a NEP) cooled 6 melts of about 100 atoms (starting temperature 1200 K) at 0.7 K/ps, under 0.3 GPa, and another, PET-MAD, annealed them. r²SCAN+rVV10 then relaxed each glass's atoms and volume at 0 K. The melts were cooled under a load, which was chosen to bring six trial glasses near their measured densities. So fast a quench leaves more disorder than a real glass has, and the composition may really crystallise or unmix. VASP then calculated the cells in r²SCAN+rVV10 at one k-point, without spin. A cell counts as relaxed if no force is over 0.15 eV/Å. A learned potential proposes how the ions follow a strain or a field, and directions in which it slides are pinned. That can leave one cell's modulus a fifth too high. The moduli are Voigt's averages, an upper bound. Neighbours are counted within 0.4 Å of the sum of their covalent radii but not across four-membered rings, and their means are over the atoms. The mean bond length averages each kind of bond's median. The formation energy is from the elements' crystals and molecules, whose runs had their own cutoff and k-meshes, with no correction. The electrons' responses are plain r²SCAN's. The spectrum is of independent electrons on a finer mesh, with the empty bands raised by HSE06's shift. Tauc's line is fitted where α is 100,000 to 400,000 per cm. The index is at 1550 nm, from that spectrum alone. The index leaves out the defects' absorption, below the Tauc gap or under 0.25 eV in r²SCAN. A nearly gapless cell's index can be a fifth from the others'.", "check_against_measurements": {"summary": "Against measurements on chalcogenide films and glasses, this method's mean error, and its root-mean-square error in a change, were: density 3% low and 4% (32 cases, and 1 with no value); Young's modulus 14% low and 20% (32 cases); index 7% high and 11% (18 cases); dielectric constant κ 4% high and 24% (8 cases, and 2 with no value); Tauc gap 22% low and 29% (27 cases). Over amorphous materials of all sorts, they were 1% high and 2% for 50 bond lengths, and 1% high and 13% for 53 coordination numbers. Between like materials the Tauc gap did no better than predicting no change. There were too few cases to judge dielectric constant κ. No formation energy or thermal conductivity was compared.", "properties": {"density": {"bar": "met", "least_change_taken_as_resolved": "10%"}, "Young's modulus": {"bar": "missed, with an error in a change of 20%, against a bar of 13% and 44% for predicting no change", "least_change_taken_as_resolved": "22%"}, "refractive index": {"bar": "missed, with an error in a change of 11%, against a bar of 3.5% and 22% for predicting no change", "least_change_taken_as_resolved": "13%"}, "mean bond length": {"bar": "missed, with an error in a change of 2.7% among films, against a bar of 2% and 22% for predicting no change", "least_change_taken_as_resolved": "4%"}, "mean coordination number": {"bar": "missed, with an error in a change of 13% (15% among films), against a bar of 10% and 69% for predicting no change", "least_change_taken_as_resolved": "17%"}}, "failed": {"Tauc gap, between like materials": "an error in a change of 29%, against a bar of 9% and 24% for predicting no change"}}, "remarks": ["Tauc's line is fitted to the cells' mean r²SCAN spectrum of independent electrons, raised by that much, where α is 100,000 to 400,000 cm⁻¹."], "density_g_per_cm3": {"mean": 4.858, "standard_error": 0.023, "cells": 6}, "youngs_modulus_gpa": {"mean": 20.394, "standard_error": 0.615, "cells": 6}, "refractive_index": {"mean": 3.307, "standard_error": 0.038, "cells": 4}, "static_dielectric_constant": {"mean": 16.333, "standard_error": 0.702, "cells": 4}, "tauc_gap_ev": {"mean": 1.093, "standard_error": 0.041, "cells": 4}, "mean_coordination": {"mean": 2.677, "standard_error": 0.011, "cells": 6}, "mean_bond_length_angstrom": {"mean": 2.537, "standard_error": 0.001, "cells": 6}, "formation_energy_ev_per_atom": {"mean": -0.09, "standard_error": 0.004, "cells": 6}, "reuss_lower_bound_on_youngs_modulus_gpa": 17.567, "neighbours": {"As": {"As": {"number": 1.375, "median_distance_angstrom": 2.485}, "Ge": {"number": 0.243, "median_distance_angstrom": 2.477}, "Sb": {"number": 0.597, "median_distance_angstrom": 2.715}, "Se": {"number": 0.806, "median_distance_angstrom": 2.42}}, "Ge": {"As": {"number": 0.648, "median_distance_angstrom": 2.477}, "Ge": {"number": 0.111, "median_distance_angstrom": 2.504}, "Sb": {"number": 0.056, "median_distance_angstrom": 2.73}, "Se": {"number": 3.111, "median_distance_angstrom": 2.387}}, "Sb": {"As": {"number": 0.683, "median_distance_angstrom": 2.715}, "Ge": {"number": 0.024, "median_distance_angstrom": 2.73}, "Sb": {"number": 0.206, "median_distance_angstrom": 2.956}, "Se": {"number": 2.214, "median_distance_angstrom": 2.627}}, "Se": {"As": {"number": 0.42, "median_distance_angstrom": 2.42}, "Ge": {"number": 0.609, "median_distance_angstrom": 2.387}, "Sb": {"number": 1.011, "median_distance_angstrom": 2.627}}}, "spectrum": {"note": "Near and below the gap it includes the defect states that so fast a quench leaves.", "photon_energy_ev": [0.1, 0.6, 1.1, 1.6, 2.1, 2.6, 3.1, 3.6, 4.1], "epsilon_2": [0.0, 0.0, 0.694, 2.947, 6.321, 9.098, 10.748, 11.674, 11.964]}, "notes_on_the_results": {"remarks": ["HSE06's highest filled and lowest empty levels at Γ, which may be a defect's, lie 1.21, 1.30, 0.94, 1.00 eV apart in the cells. It puts the six levels on each side of the gap 0.38 eV further apart, on average, than r²SCAN does.", "The cells' own indices are 3.396, 3.213, 3.331, 3.287, and those cells' mean density is 4.867 g/cm³."]}, "run_times": ["melt and quench on a learned NEP in LAMMPS, and an anneal on PET-MAD-S 1.6, 6 runs (98 to 102 atoms): 1,032 to 1,135 s each on 4 vCPUs (AMD EPYC).", "r²SCAN+rVV10 relaxation in VASP, 6 runs (98 to 102 atoms): 494 to 1,409 s each on 16 vCPUs (AMD EPYC, Intel Xeon).", "r²SCAN response to a field in VASP, 4 runs (98 to 102 atoms): 1,172 to 2,869 s each on 16 vCPUs (AMD EPYC, Intel Xeon).", "r²SCAN+rVV10 force constants in VASP, 4 runs (98 to 102 atoms): 433 to 786 s each on 16 vCPUs (AMD EPYC).", "r²SCAN+rVV10 elastic constants in VASP, 6 runs (98 to 102 atoms): 1,049 to 1,872 s each on 16 vCPUs (AMD EPYC).", "HSE06 levels in VASP, 4 runs (98 to 102 atoms): 179 to 285 s each on 16 vCPUs (AMD EPYC, Intel Xeon).", "r²SCAN optical spectrum in VASP, 4 runs (98 to 102 atoms): 582 to 796 s each on 16 vCPUs (AMD EPYC)."]}